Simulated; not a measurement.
{"formula": "K2MnBr2Cl2", "space_group": "Immm", "property": "relaxed structure and formation energy", "method": {"name": "r²SCAN+U+rVV10 (U = 1.7 eV on Mn)", "program": "dft", "known_error": "On oxides and halides with a U in our tests, it missed measured formation enthalpies by 0.03 eV per atom and volumes by 2% on average. Its competing phases and elements may have used any of our builds. Put on one zero, their energies agreed within 0.13 meV per atom in nine of ten, but about one magnetic run in fifty ended in another state."}, "notes": ["A learned potential took the relaxation's first steps, and DFT finished it. No distortion of lower symmetry was looked for, except any that an order of spins or orbitals brings, so the crystal may be unstable against one.", "The hull is built from a list of measured and predicted phases of these elements, in the same method. Most of those were relaxed by a learned potential and then loosely by DFT, which in a few left the potential's cell as it was.", "The energies of the metals with a U, and of O₂, F₂ and Cl₂, each have a shift that is fitted to measured formation enthalpies.", "The formation energy is relative to bcc K, Mn's fitted energy, solid Br₂ and Cl₂'s fitted energy.", "Our list of phases has no other structure of this formula, so none was compared.", "Its gap is called direct or indirect in the zone of the magnetic cell, which is twice as large as the crystal's primitive cell and folds its bands.", "In our tests on five chlorides and bromides, the gap in r²SCAN with a U was up to 1.5 eV too narrow.", "r²SCAN+U+rVV10 can choose the wrong magnetic order, or give one to a crystal that really has none."], "values": {"formation_energy_eV_per_atom": -1.806, "energy_above_hull_meV_per_atom": 47, "band_gap_eV": 4.02, "gap_is_direct": false, "least_direct_gap_eV": 4.21, "density_g_per_cm3": 3.04, "volume_Å3_per_atom": 28.43, "magnetic_order": "antiferromagnetic", "kind_of_order_is_decided_in_this_method": true, "net_moment_μB_per_formula_unit": 0.0, "dimensions_of_bonding": 3, "is_polar": false, "nearest_neighbours_Å": {"Mn–Cl": 2.45, "Mn–Br": 2.76, "K–Cl": 3.01}, "neighbours": {"K": "4 Cl (2 at 3.01 and 2 at 3.61 Å, the nearest two 86° apart) and 4 Br at 3.42 Å", "Mn": "2 Cl at 2.45 Å (180° apart) and 4 Br at 2.76 Å [MnCl₂Br₄ octahedron, angles 84 to 96°]", "Br": "2 Mn at 2.76 Å (96° apart) and 4 K at 3.42 Å", "Cl": "1 Mn at 2.45 Å and 4 K (2 at 3.01 and 2 at 3.61 Å)"}, "lowest_mixture_of_other_formulas": [{"formula": "K4MnBr6", "space_group": "R-3c", "share_of_atoms": 0.524, "formation_energy_eV_per_atom": -1.795, "structure_is_from": "the Materials Project"}, {"formula": "KMnCl3", "space_group": "Pnma", "share_of_atoms": 0.476, "formation_energy_eV_per_atom": -1.919, "structure_is_from": "the Materials Project"}], "energy_above_that_mixture_meV_per_atom": 47}, "structure": {"cell": {"a": 4.104, "b": 7.179, "c": 13.508}, "sites": [["K", "4i", 0, 0, 0.3442], ["Mn", "2b", 0, 0.5, 0.5], ["Br", "4g", 0, 0.257, 0], ["Cl", "4j", 0.5, 0, 0.1813]], "relaxed_in": "r²SCAN+U+rVV10 (U = 1.7 eV on Mn)", "before_relaxation": {"source": "a calculated one from the Alexandria database", "space_group": "Immm", "cell": {"a": 4.193, "b": 7.353, "c": 13.637}, "sites": [["K", "4i", 0, 0, 0.3422], ["Mn", "2b", 0, 0.5, 0.5], ["Br", "4g", 0, 0.2541, 0], ["Cl", "4j", 0.5, 0, 0.1781]]}}, "notes_on_the_results": {"notes": ["Through its 4 Br and 2 Cl, Mn shares edges with 2 Mn. That count leaves out K.", "Occupations of the d shells' natural orbitals, out of 1 for each spin, with U = 1.7 eV on Mn: Mn, majority 1.00 × 4, 0.99 and minority 0.11, 0.08, 0.03 × 2, 0.02."]}, "run_times": {"relaxation_and_ground_state": ["The learned potential PET-OMat, first guess at the structure, which DFT may not use (7 atoms): 11 s on 4 vCPUs (AMD EPYC).", "r²SCAN+U+rVV10 single point, 6 runs (spin-polarised): from 11 s (7 atoms, 48 k-points) to 25 s (7 atoms, 192 k-points) on 4 vCPUs (Intel Xeon), summing to 91 s.", "r²SCAN+U+rVV10 single point, 4 runs (14 atoms, spin-polarised): from 6 s (36 k-points, light settings) to 16 s (96 k-points) on 16 vCPUs (Intel Xeon), summing to 39 s.", "r²SCAN+U+rVV10 relaxation (7 atoms, 48 k-points, spin-polarised, 6 steps): 25 s on 4 vCPUs (Intel Xeon).", "r²SCAN+U+rVV10 single point with band energies, 2 runs (14 atoms, 96 k-points, spin-polarised): 30 s (bands at 38 k-points) and 34 s (bands at 81 k-points) on 16 vCPUs (Intel Xeon).", "Together these used 36 vCPU-minutes."]}}